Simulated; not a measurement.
{"formula": "Y3GaTe2", "space_group": "Immm", "property": "plasma frequency and Fermi velocity", "method": {"name": "r²SCAN+rVV10", "program": "The DFT code and BoltzTraP2 26.3.1", "known_error": "In our tests on 28 metals, its plasma frequencies missed the measured ones by 13% in the median and were mostly too high, most of all in the magnets Fe and FeSn, at 1.7 and 2.6 times the measured."}, "notes": ["BoltzTraP2 interpolated the bands from 210 irreducible k-points. The sums over the Fermi surface are at 300 K, without spin–orbit coupling. The plasma frequency is Drude's, unscreened. All electrons are taken to have one mean free path λ, which isn't calculated. Correlations that make electrons heavier are left out."], "structure": {"cell": {"a": 4.211, "b": 6.061, "c": 13.186}, "sites": [["Y", "2a", 0, 0, 0], ["Y", "4i", 0, 0, 0.3495], ["Ga", "2d", 0.5, 0, 0.5], ["Te", "4j", 0.5, 0, 0.1734]], "relaxed_in": "r²SCAN+rVV10", "starting_structure": "a calculated one from the Alexandria database"}, "values": {"plasma_frequency_eV": 2.18, "rms_fermi_velocity_1e5_m_per_s": 4.53, "resistivity_times_mean_free_path_1e-16_ohm_m2": 50.3, "lowest_plasma_frequency_eV": 1.7, "highest_plasma_frequency_eV": 2.47, "resistivity_times_mean_free_path_along_best_axis_1e-16_ohm_m2": 39.7, "resistivity_times_mean_free_path_along_worst_axis_1e-16_ohm_m2": 80.2}, "ground_state": {"method": "r²SCAN+rVV10", "program": "dft", "energy_above_hull_meV_per_atom": 19, "magnetic_order": "none"}, "notes_on_the_results": {"notes": ["The plasma frequency is 2.47 eV along a, 2.30 along b and 1.70 along c, with a root mean square of 2.18. On their own k-mesh, these sums have 0.25 states per eV and atom at the Fermi level.", "The resistivity times λ is 39.7 × 10⁻¹⁶ Ω m² along a, 45.6 along b and 80.2 along c, with a harmonic mean of 50.3."]}, "run_times": {"this_property": ["r²SCAN+rVV10 single point with band energies, 3 runs (6 atoms, 320 k-points): from 7 s (bands at 93 k-points) to 14 s (bands at 320 k-points) on 16 vCPUs (AMD EPYC), summing to 31 s.", "BoltzTraP2, band interpolation and Boltzmann transport, 2 runs (6 atoms, 5 bands): 4 s (93 irreducible k-points) and 4 s (210 irreducible k-points) on 4 vCPUs (Intel Xeon).", "Together these used 8.8 vCPU-minutes."]}}